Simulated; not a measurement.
{"material": "amorphous SiO₂/largely crystalline HfO₂ with an oxide layer of 50% Ca and 50% Sc", "family": "dipole layers between amorphous silica and largely crystalline hafnia", "design": {"dopant": "Sc", "codopant": "Ca", "share": 50}, "added_cations_1e14_per_cm2": {"Ca": 3.63, "Sc": 3.63}, "method": "Learned potentials made this structure. NEP89 quenched the two films, and PET-MAD relaxed them, and then, with every mass set to 25 u, melted the middle of the stack at 5000 K, held it at 3200 K for 4.5 ps, cooled it to 1400 K in 9 ps and then to 100 K, and relaxed it. r²SCAN at 500 eV (PAW, Γ point, dipole correction) then relaxed it for up to 12 steps, towards 0.12 eV/Å. Atoms tagged 0 stayed where the potentials put them, and those tagged 2 moved as one body. The undoped stacks' and crystalline oxides' values were calculated beforehand in the DFT code, with the same PAW files. A threshold shift is the vacuum step of a blank, which is the same stack with a layer of HfO₂, less this stack's.", "check_against_measurements": "This method missed its check: for six elements, differences between mean shifts were 0.32 V off, where 0.25 was allowed and predicting no change gives 0.44. That supports a large change's direction, and not its size. The other quantities are unchecked. No measured shift was compared for Ca. Measured with Sc alone, in other stacks: −0.05 V for a whole film of its oxide, with fixed charge taken out (Adachi et al., ECS Transactions 11(4), 157, 2007).", "limits": "There is no silicon channel, gate metal or fixed charge, and the layer was put at the interface by hand. The potentials have no explicit long-range electrostatics. PET-MAD's energies favour large dipoles more than r²SCAN's do, so it probably exaggerates differences between layers. The slab's free faces can set its gap. The melt's height is fixed by an assumed volume for each oxide, which the added thickness mostly repeats.", "note": "This is one small glass. Its step scatters from glass to glass by 0.6 to 1.2 V, depending on the layer, so only the mean of many is a prediction. A state's shares are as the DFT code divides it among the atoms, and another division would give other shares.", "zero_of_the_shifts": "The blank only adds HfO₂ to HfO₂, which should shift nothing, yet its vacuum step lies 0.26 ± 0.05 V from that of the stack with no layer, for an unknown cause. So the zero of these shifts is unsure by about that much, and those from the blank were mostly more negative than the measured ones.", "threshold_shift_of_all_cells_V": {"mean": -0.496, "standard_error": 0.076, "cells": 128, "mean_from_the_stack_with_no_layer": -0.231}, "r2SCAN": {"vacuum_step_hafnia_less_silica_eV": -0.286, "slab_gap_eV": 3.363, "highest_filled_state_shares": {"Si": 0.0, "O": 0.92, "Hf": 0.04, "Sc": 0.0, "Ca": 0.03}, "lowest_empty_state_shares": {"Si": 0.36, "O": 0.63, "Hf": 0.0, "Sc": 0.0, "Ca": 0.0}, "threshold_shift_V": -1.222, "largest_force_left_eV_per_angstrom": 0.119, "dopants": {"Ca": {"effective_coordination_number": 5.61, "oxygen_bond_angstrom": 2.379, "share_of_its_oxygens_on_Si": 0.35, "share_of_its_oxygens_on_Hf": 0.7}, "Sc": {"effective_coordination_number": 4.35, "oxygen_bond_angstrom": 2.033, "share_of_its_oxygens_on_Si": 0.59, "share_of_its_oxygens_on_Hf": 0.53}}, "Si_O_Si_bridges": 41, "oxygens_on_one_Si": 13, "O_O_bonds": 0}, "structure_from_the_learned_potentials": {"cell_angstrom": [10.5, 10.5, 29.0], "elements": "Si O O O O O O Si O Si O O Si O Si Si O O O O O O O Si O Si Si Si O Si O O Si O Si O O O Si Si O O O O O O Si Si O O O O O O Si Si O O O O O Si Si O O O O Si O Si O Si O Hf Hf O Hf Hf Hf O O Hf Hf O O Hf Hf O Hf O O O O O O O Hf O Hf Hf O O O Hf O O O O O O Hf O O Hf O O O Hf O O O Hf O O O Hf O Hf O O O O O O O Hf Hf O Hf Hf O O O O O O Sc O Ca O Ca O O Ca Ca Sc O O Sc O Sc O", "tags": "000101010101000101100110101010011100000101101001111000110010110010111110122221212221221211212122211112212211221111111222222112211121212112212111111111111111111111", "positions_angstrom": [[4.192, 7.309, 6.407], [10.113, 2.678, 7.083], [5.676, 0.878, 5.285], [5.057, 4.002, 11.759], [7.445, 2.252, 6.79], [5.261, 9.266, 12.843], [2.158, 2.069, 6.561], [5.986, 9.032, 11.448], [2.629, 6.923, 6.179], [10.44, 4.441, 14.758], [1.363, 6.406, 8.507], [0.424, 4.722, 13.182], [7.486, 5.762, 8.741], [6.693, 7.176, 8.628], [5.198, 10.013, 6.104], [8.072, 0.31, 9.977], [8.448, 8.192, 6.54], [7.616, 5.416, 10.316], [9.126, 6.42, 12.21], [10.499, 6.681, 6.14], [5.989, 3.708, 5.417], [4.022, 3.176, 9.674], [2.723, 5.104, 10.598], [3.377, 1.341, 7.357], [1.97, 9.758, 13.109], [1.363, 6.176, 6.88], [8.527, 1.42, 12.798], [5.959, 2.256, 6.167], [5.519, 3.257, 14.133], [1.162, 3.162, 7.243], [6.44, 9.789, 7.125], [6.864, 5.33, 12.87], [1.454, 5.211, 9.642], [8.841, 0.646, 11.353], [8.837, 1.728, 7.387], [5.156, 6.067, 6.047], [8.263, 9.516, 8.943], [6.666, 4.734, 7.787], [5.213, 7.354, 9.245], [0.12, 5.875, 12.081], [4.788, 8.552, 5.501], [7.534, 2.772, 12.428], [4.959, 5.827, 9.806], [4.737, 2.256, 7.267], [6.618, 10.352, 10.666], [1.644, 3.34, 8.798], [6.424, 5.077, 6.193], [3.932, 3.393, 14.756], [7.814, 0.724, 14.046], [0.208, 3.035, 15.467], [9.075, 4.851, 17.873], [8.926, 6.031, 8.058], [8.643, 1.626, 8.995], [3.774, 10.405, 6.773], [6.314, 3.785, 12.786], [7.615, 6.256, 11.743], [4.245, 7.67, 8.004], [7.83, 5.786, 5.692], [4.91, 8.451, 10.349], [1.404, 4.589, 6.556], [1.106, 7.174, 12.05], [1.318, 8.251, 13.321], [8.938, 6.659, 6.547], [8.978, 0.225, 6.775], [9.039, 5.252, 14.93], [2.813, 1.052, 8.854], [0.178, 5.17, 10.569], [2.66, 2.316, 9.825], [2.002, 2.052, 11.207], [4.276, 4.555, 10.486], [7.025, 7.75, 11.592], [8.029, 9.513, 7.333], [7.73, 1.722, 19.799], [9.588, 1.66, 23.289], [4.341, 9.493, 22.188], [0.842, 8.054, 23.712], [6.089, 1.658, 23.289], [2.696, 6.382, 15.944], [9.588, 6.909, 23.288], [4.352, 9.738, 20.042], [2.59, 8.376, 21.895], [7.838, 9.496, 22.191], [2.59, 6.906, 23.285], [4.411, 1.815, 19.908], [0.836, 5.613, 23.654], [0.84, 4.242, 22.186], [9.471, 5.852, 19.559], [7.834, 5.616, 23.661], [2.81, 0.622, 19.609], [0.882, 10.198, 19.828], [7.84, 2.808, 23.715], [10.398, 8.273, 14.052], [6.09, 3.128, 21.899], [4.494, 7.014, 19.776], [7.841, 8.057, 23.715], [4.339, 8.054, 23.714], [7.838, 4.246, 22.189], [4.297, 4.485, 19.991], [7.901, 8.381, 18.275], [6.089, 0.553, 19.556], [7.838, 9.717, 20.056], [2.59, 3.126, 21.894], [4.337, 2.805, 23.713], [4.467, 8.386, 18.23], [7.835, 0.366, 23.663], [9.578, 0.406, 21.704], [5.944, 1.878, 17.99], [1.001, 0.077, 16.391], [0.842, 2.804, 23.713], [2.585, 0.402, 21.703], [2.715, 5.946, 19.561], [1.15, 7.733, 16.449], [7.779, 7.01, 19.803], [4.407, 3.194, 18.32], [10.005, 7.605, 18.723], [9.347, 9.957, 17.888], [2.508, 2.148, 18.23], [0.84, 9.492, 22.187], [9.588, 8.38, 21.9], [6.085, 0.405, 21.703], [0.836, 0.363, 23.656], [4.339, 4.243, 22.186], [2.586, 5.652, 21.702], [6.15, 9.643, 18.057], [3.628, 4.961, 14.839], [6.09, 6.906, 23.288], [6.084, 5.655, 21.702], [6.139, 5.812, 19.54], [9.842, 2.229, 18.531], [2.995, 10.031, 17.91], [4.34, 0.363, 23.659], [6.126, 4.432, 18.001], [6.09, 8.379, 21.9], [6.162, 7.102, 17.906], [9.577, 5.656, 21.702], [7.899, 3.105, 18.254], [9.432, 0.592, 19.563], [9.589, 3.13, 21.9], [2.59, 1.656, 23.286], [0.901, 9.056, 17.855], [4.339, 5.612, 23.658], [2.954, 5.103, 17.718], [7.818, 4.47, 20.095], [0.867, 4.946, 19.856], [2.837, 2.374, 14.107], [7.93, 2.535, 16.406], [1.513, 1.328, 12.983], [4.087, 7.835, 16.271], [0.766, 3.74, 17.623], [4.19, 0.106, 15.374], [6.19, 1.358, 15.598], [10.087, 1.675, 13.247], [2.55, 7.522, 14.146], [9.553, 1.098, 15.701], [7.228, 5.62, 16.242], [9.949, 7.085, 15.538], [8.313, 7.632, 16.45], [4.137, 2.775, 16.258], [2.741, 0.977, 16.382], [2.355, 7.726, 18.754], [3.976, 9.033, 14.33], [0.894, 5.429, 15.672]]}, "structure_after_r2SCAN": {"cell_angstrom": [10.5, 10.5, 29.0], "elements": "Si O O O O O O Si O Si O O Si O Si Si O O O O O O O Si O Si Si Si O Si O O Si O Si O O O Si Si O O O O O O Si Si O O O O O O Si Si O O O O O Si Si O O O O Si O Si O Si O Hf Hf O Hf Hf Hf O O Hf Hf O O Hf Hf O Hf O O O O O O O Hf O Hf Hf O O O Hf O O O O O O Hf O O Hf O O O Hf O O O Hf O O O Hf O Hf O O O O O O O Hf Hf O Hf Hf O O O O O O Sc O Ca O Ca O O Ca Ca Sc O O Sc O Sc O", "tags": "000101010101000101100110101010011100000101101001111000110010110010111110122221212221221211212122211112212211221111111222222112211121212112212111111111111111111111", "positions_angstrom": [[4.192, 7.309, 6.407], [10.113, 2.678, 7.083], [5.676, 0.878, 5.285], [5.233, 4.064, 11.652], [7.445, 2.252, 6.79], [5.39, 9.468, 12.764], [2.158, 2.069, 6.561], [6.026, 9.128, 11.363], [2.629, 6.923, 6.179], [10.671, 4.913, 14.679], [1.363, 6.406, 8.507], [0.66, 5.129, 13.114], [7.486, 5.762, 8.741], [6.693, 7.176, 8.628], [5.198, 10.013, 6.104], [8.101, 0.332, 9.972], [8.448, 8.192, 6.54], [7.668, 5.461, 10.312], [9.237, 6.69, 12.071], [10.499, 6.681, 6.14], [5.989, 3.708, 5.417], [4.056, 3.187, 9.635], [2.763, 5.094, 10.592], [3.377, 1.341, 7.357], [2.148, 10.064, 12.958], [1.363, 6.176, 6.88], [8.648, 1.567, 12.751], [5.959, 2.256, 6.167], [5.69, 3.477, 14.033], [1.162, 3.162, 7.243], [6.44, 9.789, 7.125], [7.025, 5.473, 12.827], [1.492, 5.229, 9.648], [8.855, 0.65, 11.366], [8.837, 1.728, 7.387], [5.156, 6.067, 6.047], [8.263, 9.516, 8.943], [6.666, 4.734, 7.787], [5.213, 7.354, 9.245], [0.25, 6.195, 11.975], [4.788, 8.552, 5.501], [7.679, 2.9, 12.303], [4.961, 5.831, 9.753], [4.737, 2.256, 7.267], [6.606, 10.449, 10.555], [1.644, 3.34, 8.798], [6.424, 5.077, 6.193], [4.14, 3.797, 14.618], [7.982, 0.986, 14.077], [0.457, 3.493, 15.335], [9.368, 5.474, 17.667], [8.926, 6.031, 8.058], [8.643, 1.626, 8.995], [3.774, 10.405, 6.773], [6.491, 3.926, 12.686], [7.729, 6.399, 11.676], [4.245, 7.67, 8.004], [7.83, 5.786, 5.692], [4.928, 8.486, 10.322], [1.404, 4.589, 6.556], [1.252, 7.477, 11.813], [1.521, 8.535, 13.102], [8.938, 6.659, 6.547], [8.978, 0.225, 6.775], [9.292, 5.757, 14.826], [2.813, 1.052, 8.854], [0.224, 5.299, 10.565], [2.691, 2.334, 9.814], [2.061, 2.152, 11.212], [4.319, 4.558, 10.455], [7.068, 7.855, 11.5], [8.029, 9.513, 7.333], [8.015, 2.37, 19.584], [9.874, 2.358, 23.071], [4.627, 10.192, 21.97], [1.128, 8.752, 23.494], [6.376, 2.356, 23.072], [2.967, 6.833, 15.74], [9.874, 7.608, 23.07], [4.641, 10.381, 19.807], [2.876, 9.075, 21.678], [8.124, 10.194, 21.973], [2.876, 7.604, 23.067], [4.662, 2.455, 19.723], [1.122, 6.312, 23.437], [1.126, 4.941, 21.968], [9.744, 6.497, 19.335], [8.12, 6.314, 23.444], [3.068, 1.237, 19.4], [1.146, 10.819, 19.609], [8.127, 3.506, 23.497], [10.612, 8.52, 13.844], [6.376, 3.827, 21.682], [4.769, 7.669, 19.56], [8.127, 8.756, 23.498], [4.625, 8.753, 23.496], [8.124, 4.944, 21.971], [4.589, 5.151, 19.795], [8.158, 9.021, 18.022], [6.362, 1.202, 19.353], [8.11, 10.37, 19.82], [2.876, 3.824, 21.676], [4.624, 3.503, 23.496], [4.724, 9.013, 18.012], [8.121, 1.065, 23.446], [9.864, 1.105, 21.486], [6.202, 2.528, 17.827], [1.272, 0.593, 16.043], [1.128, 3.503, 23.495], [2.871, 1.1, 21.485], [3.001, 6.582, 19.365], [1.474, 8.274, 16.227], [8.063, 7.672, 19.557], [4.654, 3.818, 18.158], [10.277, 8.22, 18.422], [9.62, 10.587, 17.639], [2.725, 2.749, 18.073], [1.126, 10.191, 21.969], [9.874, 9.079, 21.682], [6.371, 1.104, 21.486], [1.122, 1.062, 23.439], [4.626, 4.942, 21.969], [2.872, 6.35, 21.484], [6.411, 10.31, 17.794], [3.907, 5.381, 14.638], [6.376, 7.605, 23.07], [6.37, 6.353, 21.484], [6.418, 6.466, 19.322], [10.1, 2.818, 18.271], [3.225, 10.634, 17.694], [4.626, 1.062, 23.441], [6.383, 5.072, 17.786], [6.377, 9.078, 21.682], [6.411, 7.752, 17.689], [9.863, 6.354, 21.485], [8.162, 3.739, 18.035], [9.704, 1.211, 19.339], [9.875, 3.829, 21.682], [2.876, 2.355, 23.069], [1.189, 9.637, 17.594], [4.625, 6.311, 23.44], [3.249, 5.664, 17.543], [8.096, 5.143, 19.874], [1.144, 5.596, 19.655], [2.996, 2.782, 14.05], [8.13, 3.127, 16.207], [1.632, 1.592, 13.052], [4.303, 8.339, 16.071], [1.056, 4.315, 17.487], [4.375, 0.602, 15.185], [6.408, 1.714, 15.602], [10.2, 1.912, 13.136], [2.777, 7.831, 13.902], [9.74, 1.63, 15.645], [7.385, 6.232, 15.985], [10.207, 7.549, 15.487], [8.522, 8.213, 16.223], [4.342, 3.278, 16.147], [2.968, 1.561, 16.178], [2.625, 8.342, 18.549], [4.077, 9.478, 14.216], [1.152, 5.887, 15.594]]}, "run_times": ["melt and quench of 2 cells with the learned potential PET-MAD, 64 runs (162 atoms): 2,606 to 8,072 s each on 4 vCPUs (AMD EPYC, Intel Xeon).", "r²SCAN relaxation, 128 runs (162 atoms): 84 to 991 s each on 16 vCPUs (AMD EPYC, Intel Xeon).", "HSE06 single point, 4 runs (162 atoms): 425 to 813 s each on 16 vCPUs (AMD EPYC, Intel Xeon)."]}